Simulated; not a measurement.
{"formula": "CdAl4As4Se", "space_group": "R3m", "property": "point defect", "of": {"defect": "F on Se's site"}, "method": {"name": "r²SCAN supercell at one k-point, searched from several starting structures in PBEsol, corrected for its size, and set against HSE06's band edges", "program": "VASP 6.6.1, with our DFT code for the band edges and the permittivity, and pydefect 0.10.1 for the correction", "known_error": "Twenty donors' levels were 0.15 eV from measured ones on average, but the seven deeper than 0.1 eV were 0.4 off and the worst 1.4; formation energies were 0.5 eV off for Schottky and Frenkel pairs, nearly all in halides, and a like calculation of neutral oxygen vacancies was 0.8 eV off."}, "notes": ["Charges from +1 to −1 were calculated, in a supercell of 70 atoms whose images lie 10.7 Å apart. There, at one mean-value k-point, away from Γ, VASP relaxed eleven defect structures with PBEsol, and then, with r²SCAN, the best at each charge that the defect held. A relaxation stops, often at its first step in the second functional, once it is predicted to gain under 4 meV more in the first or 8 meV in the second, and that gain is counted. One that runs out of steps may have up to 50 meV left. The size correction (after Kumagai and Oba) uses a static permittivity of 10.2 to 10.5 by axis.", "F₂ is taken as no richer than at 1000 K and 1 bar, and all else is at 0 K.", "Only the nearest neighbours are listed, so longer bonds may be left out.", "The remaining notes are on the crystal's structure and ground state.", "The gap in r²SCAN is typically 20 to 30% too narrow, by our tests."], "values": {"host_band_gap_eV": 2.24, "stable_charges": [1, -1], "further_charges_may_be_stable": true, "transition_levels": [{"charges": "+1/-1", "above_valence_band_eV": 1.08, "below_conduction_band_eV": 1.16}], "formation_energy_with_fermi_level_at_valence_band_top_eV": {"+1": 0.23, "0": 1.42, "-1": 2.4}, "formation_energy_with_fermi_level_in_mid_gap_eV": 1.28, "growth_for_these_energies": {"favours_the_defect": "most", "chemical_potentials_from_elements_at_0_K_eV": {"F": -4.89, "Se": -1.53}, "in_equilibrium_with": ["the phases into which the crystal would decompose, in its place", "elemental Cd", "solid AlAs from the Materials Project", "solid CdSe from the Materials Project", "solid AlF₃ from the Materials Project", "solid Cd₃As₂ from the Materials Project"]}, "capture_of_a_carrier": {"charge_before": 0, "captures": "hole", "zero_phonon_line_eV": 1.18, "relaxation_energy_eV": 0.7, "mean_phonon_energy_meV": 15, "huang_rhys_factor": 47.0, "classical_barrier_to_nonradiative_capture_eV": 0.08, "emission_peak_if_radiative_eV": 0.48, "emission_width_at_300_K_eV": 0.45}}, "structure": {"cell": {"a": 4.05, "c": 50.354}, "sites": [["Cd", "3a", 0, 0, 0], ["Al", "3a", 0, 0, 0.1964], ["Al", "3a", 0, 0, 0.4], ["Al", "3a", 0, 0, 0.5944], ["Al", "3a", 0, 0, 0.7982], ["As", "3a", 0, 0, 0.0512], ["As", "3a", 0, 0, 0.2455], ["As", "3a", 0, 0, 0.4491], ["As", "3a", 0, 0, 0.8473], ["Se", "3a", 0, 0, 0.642]], "relaxed_in": "r²SCAN", "starting_structure": "a calculated one, made by putting other elements into a structure from the Materials Project or the Crystallography Open Database and relaxing it with the learned potential PET-OMat"}, "ground_state": {"method": "r²SCAN", "program": "our DFT code", "energy_above_hull_meV_per_atom": 11, "magnetic_order": "none"}, "notes_on_the_results": {"notes": ["Aligned by the mean electrostatic potential, HSE06's valence-band top lies 0.24 eV below r²SCAN's, and its conduction-band bottom 0.07 eV above r²SCAN's, whose gap is 1.93 eV with the supercell's settings. Unless it is said below, a deep level stays put while those edges move, so its depth changes by that edge's shift.", "The level (+1/−1) takes more than one electron at once, but there the charge 0 lies 0.10 eV higher, so near that a negative U isn't shown.", "At a charge of +1, it has 1 Al at 1.73 Å, where Se had 1 Al at 2.40 Å and 3 Cd at 2.65 Å (of which 3 Cd are now 3.08 to 3.11 Å away), and lies 0.6 Å off the site. At a charge of −1, it has 1 Al at 1.70 Å and 2 Cd at 2.74 Å, where Se had 1 Al at 2.40 Å and 3 Cd at 2.65 Å (of which 1 Cd is now 2.86 Å away), and lies 1.0 Å off the site.", "These energies put the crystal 11 meV per atom above its competing phases of other formulas, which is within the functional's error, so it is taken as level with them, which narrows the chemical potentials' range or fixes them.", "At a charge of 0 the defect can capture a hole from the valence-band top, which frees 1.18 eV. The atoms then move, by 12.1 amu^½ Å in mass-weighted distance, and give 0.70 eV to phonons, so the emission peaks at 0.48 eV. By the forces that set off that motion, the phonons' mean energy is 15 meV, and so the Huang–Rhys factor is 47. That makes the band 0.24 eV wide at half its height in the cold, and 0.45 eV at 300 K. The two states' parabolas cross 0.08 eV up, which is the classical barrier to capture without light. Any error in HSE06's gap passes into these energies. This capture is at the level (+1/0), 1.18 eV above the valence-band top and 1.06 eV below the conduction-band bottom. That isn't among the levels above, since the state at a charge of 0 misses being stable by 0.10 eV where it comes nearest. In that state, with one unpaired electron and 73% of the atoms' spin on three Cd, three As and one F, it has 1 Al at 1.72 Å and 3 Cd at 2.76 Å, where Se had 1 Al at 2.40 Å and 3 Cd at 2.65 Å, and lies 0.8 Å off the site. Stiff modes rule the phonons' mean energy, so the Huang–Rhys factor is a lower bound. In our tests in GaN, this method's emission peaks were 0.15 to 0.9 eV too low."]}, "run_times": {"this_property": ["Our DFT code, r²SCAN single point (10 atoms, 49 k-points): 10 s on 4 vCPUs (AMD EPYC).", "Our DFT code, HSE06 single point with band energies (10 atoms, 49 k-points, bands at 1 k-point): 46 s on 16 vCPUs (AMD EPYC).", "Our DFT code, r²SCAN single point with band energies (10 atoms, 100 k-points, bands at 4 k-points): 12 s on 4 vCPUs (AMD EPYC).", "Our DFT code, r²SCAN DFPT Γ-point phonons, permittivity and Born charges with their ground state (10 atoms, 100 k-points, 675-point k-mesh for the density and further k-points of its own for the field's response): 54 s on 16 vCPUs (AMD EPYC).", "pydefect, finite-size charge corrections, 12 runs: 2 to 3 s each on 4 vCPUs, summing to 27 s.", "Its runs, timed or not, include those on the perfect crystal, and any on an element, but not those behind its hull of competing phases."]}}